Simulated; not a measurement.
{"material": "amorphous Hf₄₄Al₃₂Si₂₄ oxide", "family": "amorphous high-κ oxides", "design": {"base": "Hf", "second": "Si", "second_percent": 24, "third": "Al", "third_percent": 32, "fourth": null, "fourth_percent": 0, "nitrogen": 0}, "nominal_atomic_percent": {"Al": 11.27, "Hf": 15.49, "O": 64.79, "Si": 8.45}, "method": "One cell of this glass, which learned potentials quenched from the melt and DFT then relaxed. One cell's values scatter about the glass's. Springs kept the hot anions from pairing. So fast a quench leaves more disorder than a real glass has, and the composition may really crystallise or unmix. VASP then calculated the cells in r²SCAN+rVV10 at one k-point, without spin. A cell counts as relaxed if no force is over 0.15 eV/Å. A learned potential proposes how the ions follow a strain or a field, and directions in which it slides are pinned. That can leave one cell's modulus a fifth too high. The moduli are Voigt's averages, an upper bound. Neighbours are counted within 1.32 times the cation's usual distance to its three nearest anions, and their means are over the cations. The mean bond length averages each kind of bond's median. The formation energy is from the elements' crystals and molecules, whose runs had their own cutoff and k-meshes, with no correction. The electrons' responses are plain r²SCAN's. The spectrum is of independent electrons on a finer mesh, with the empty bands raised by HSE06's shift. Tauc's line is fitted where α is 30,000 to 200,000 per cm, and no gap is given where it ends well below the cells' lowest transitions. The index is at 633 nm, from ε∞ in a finite field, with that spectrum's dispersion.", "check_against_measurements": {"summary": "Against measurements on dense films and bulk glasses of oxides and oxynitrides, this method's mean error, and its root-mean-square error in a change, were: density 1% low and 5% (45 cases); Young's modulus 18% low and 21% (29 cases); index 1% high and 3% (34 cases); dielectric constant κ 3% low and 37% (76 cases); Tauc gap 13% low and 23% (31 cases, and 1 with no value). Over amorphous materials of all sorts, they were 1% high and 2% for 50 bond lengths, and 1% high and 13% for 53 coordination numbers. No formation energy or thermal conductivity was compared.", "properties": {"density": {"bar": "met", "least_change_taken_as_resolved": "12%"}, "Young's modulus": {"bar": "missed, with an error in a change of 21% (23% among films), against a bar of 11% and 64% for predicting no change", "least_change_taken_as_resolved": "26%"}, "refractive index": {"bar": "missed, with an error in a change of 4.1% among films, against a bar of 3.5% and 19% for predicting no change", "least_change_taken_as_resolved": "7%"}, "dielectric constant κ": {"bar": "missed, with an error in a change of 37% (45% among films), against a bar of 15% and 90% for predicting no change", "least_change_taken_as_resolved": "57%"}, "Tauc gap": {"bar": "missed, with an error in a change of 23%, against a bar of 9% and 39% for predicting no change", "least_change_taken_as_resolved": "26%"}, "mean bond length": {"bar": "missed, with an error in a change of 2.7% among films, against a bar of 2% and 22% for predicting no change", "least_change_taken_as_resolved": "4%"}, "mean coordination number": {"bar": "missed, with an error in a change of 13% (15% among films), against a bar of 10% and 69% for predicting no change", "least_change_taken_as_resolved": "17%"}}}, "atoms_in_the_cell": {"Al": 10, "Hf": 15, "O": 63, "Si": 9}, "density_g_per_cm3": 5.858, "youngs_modulus_gpa": 111.428, "mean_coordination": 5.147, "mean_bond_length_angstrom": 1.926, "formation_energy_ev_per_atom": -3.335, "static_dielectric_constant": 10.937, "refractive_index": 1.816, "tauc_gap_ev": 6.056, "bulk_modulus_gpa": 100.046, "shear_modulus_gpa": 42.388, "electronic_dielectric_constant": 3.227, "hse06_gap_between_levels_at_gamma_ev": 5.867, "failures": [], "structure_from_the_learned_potential": {"cubic_cell_side_angstrom": 10.618, "positions_angstrom": {"Al": [[0.466, 1.763, 1.593], [0.214, 2.454, 9.122], [6.144, 7.197, 4.685], [1.618, 7.67, 2.169], [2.414, 2.44, 3.427], [0.953, 5.829, 0.107], [6.967, 2.673, 3.564], [3.633, 0.814, 9.111], [9.649, 10.522, 10.496], [5.695, 7.013, 7.683]], "Hf": [[7.94, 4.691, 5.928], [7.274, 8.491, 1.772], [1.584, 9.968, 4.163], [10.224, 1.77, 4.817], [3.837, 5.596, 2.417], [8.862, 3.811, 0.403], [10.121, 10.16, 7.439], [6.816, 10.024, 8.986], [9.385, 7.746, 4.502], [4.474, 1.083, 5.661], [3.265, 6.862, 5.36], [4.13, 8.166, 10.266], [0.815, 4.459, 6.004], [7.011, 10.455, 4.404], [9.48, 7.565, 10.295]], "O": [[3.026, 0.882, 4.269], [3.288, 0.279, 7.397], [1.269, 9.392, 7.982], [0.593, 7.564, 0.689], [9.831, 5.453, 10.457], [9.007, 9.146, 0.958], [9.993, 8.136, 6.597], [10.487, 0.74, 9.09], [0.27, 2.966, 0.189], [5.733, 1.523, 4.097], [8.294, 1.57, 4.173], [2.678, 2.214, 9.499], [6.263, 8.629, 3.636], [2.657, 6.981, 3.5], [5.807, 8.978, 0.241], [4.822, 2.82, 6.399], [1.2, 3.614, 8.054], [0.338, 5.486, 4.241], [2.382, 1.476, 1.731], [0.478, 0.008, 5.667], [3.161, 10.192, 10.41], [7.548, 7.031, 0.22], [8.692, 9.525, 4.862], [3.135, 7.175, 1.012], [9.647, 3.666, 5.352], [1.471, 6.471, 6.526], [9.329, 4.466, 2.239], [7.034, 4.195, 4.317], [7.466, 3.062, 6.983], [3.367, 4.96, 6.025], [5.318, 0.598, 9.032], [7.101, 2.557, 1.749], [0.665, 0.079, 0.691], [0.313, 6.984, 8.891], [7.7, 6.7, 5.368], [9.05, 2.864, 9.022], [0.501, 8.321, 3.564], [0.446, 0.736, 3.251], [5.305, 6.546, 9.452], [7.159, 10.544, 2.273], [3.442, 3.797, 3.018], [2.275, 4.935, 10.088], [3.97, 4.195, 8.389], [6.759, 8.28, 8.119], [7.982, 0.518, 7.754], [2.716, 8.904, 5.752], [9.206, 9.229, 9.138], [5.812, 10.321, 5.962], [5.92, 5.281, 7.029], [5.043, 7.509, 6.094], [5.494, 5.814, 1.308], [3.668, 8.351, 8.271], [7.155, 4.551, 10.225], [9.852, 1.679, 6.872], [9.313, 1.472, 1.319], [0.716, 3.114, 2.851], [7.774, 0.534, 10.442], [9.79, 5.552, 6.932], [1.259, 5.516, 1.876], [4.896, 6.163, 4.013], [8.449, 7.325, 2.842], [1.512, 2.807, 5.126], [2.39, 9.419, 2.208]], "Si": [[0.078, 6.873, 7.323], [2.222, 10.591, 1.093], [4.588, 4.304, 6.907], [2.721, 9.344, 7.353], [2.571, 3.775, 9.044], [7.728, 1.118, 1.345], [8.468, 2.08, 7.694], [0.197, 4.693, 2.824], [6.369, 5.885, 10.581]]}}, "structure_relaxed_by_dft": {"cubic_cell_side_angstrom": 10.605, "positions_angstrom": {"Al": [[0.472, 1.767, 1.585], [0.203, 2.449, 9.095], [6.137, 7.18, 4.684], [1.595, 7.668, 2.173], [2.412, 2.438, 3.42], [0.957, 5.875, 0.066], [6.953, 2.675, 3.561], [3.645, 0.804, 9.098], [9.645, 10.511, 10.474], [5.728, 6.976, 7.669]], "Hf": [[7.944, 4.684, 5.918], [7.246, 8.478, 1.775], [1.596, 9.955, 4.158], [10.217, 1.765, 4.802], [3.797, 5.61, 2.4], [8.854, 3.803, 0.398], [10.075, 10.146, 7.398], [6.832, 9.973, 8.984], [9.375, 7.755, 4.527], [4.462, 1.07, 5.657], [3.271, 6.86, 5.352], [4.124, 8.154, 10.234], [0.828, 4.451, 5.995], [7.008, 10.443, 4.413], [9.452, 7.561, 10.295]], "O": [[3.03, 0.875, 4.253], [3.267, 0.285, 7.389], [1.237, 9.372, 7.962], [0.56, 7.586, 0.712], [9.812, 5.455, 10.451], [8.968, 9.144, 0.944], [9.986, 8.102, 6.617], [10.463, 0.736, 9.06], [0.269, 2.954, 0.175], [5.727, 1.52, 4.105], [8.284, 1.575, 4.154], [2.72, 2.211, 9.497], [6.26, 8.621, 3.647], [2.635, 6.984, 3.494], [5.81, 8.963, 0.223], [4.798, 2.793, 6.432], [1.212, 3.598, 8.05], [0.34, 5.484, 4.24], [2.384, 1.477, 1.721], [0.479, 0.01, 5.65], [3.17, 10.174, 10.395], [7.537, 7.013, 0.227], [8.691, 9.543, 4.95], [3.1, 7.182, 0.984], [9.643, 3.662, 5.345], [1.489, 6.46, 6.531], [9.315, 4.463, 2.234], [7.016, 4.198, 4.315], [7.446, 3.052, 6.958], [3.37, 4.945, 5.998], [5.323, 0.549, 8.999], [7.094, 2.553, 1.75], [0.667, 0.077, 0.68], [0.36, 6.952, 8.921], [7.699, 6.692, 5.366], [9.032, 2.864, 9.003], [0.487, 8.321, 3.568], [0.455, 0.737, 3.236], [5.304, 6.537, 9.424], [7.159, 10.525, 2.279], [3.427, 3.809, 3.013], [2.27, 4.922, 10.1], [3.964, 4.231, 8.386], [6.808, 8.23, 8.097], [7.97, 0.506, 7.739], [2.71, 8.898, 5.74], [9.189, 9.213, 9.119], [5.79, 10.288, 5.957], [5.929, 5.257, 7.013], [5.046, 7.484, 6.103], [5.471, 5.863, 1.307], [3.64, 8.347, 8.26], [7.129, 4.534, 10.222], [9.834, 1.679, 6.851], [9.306, 1.475, 1.322], [0.722, 3.121, 2.835], [7.767, 0.544, 10.423], [9.797, 5.533, 6.953], [1.249, 5.537, 1.86], [4.874, 6.183, 3.994], [8.448, 7.343, 2.857], [1.512, 2.792, 5.108], [2.383, 9.411, 2.211]], "Si": [[0.107, 6.851, 7.347], [2.226, 10.577, 1.084], [4.583, 4.294, 6.899], [2.693, 9.339, 7.344], [2.58, 3.769, 9.05], [7.722, 1.114, 1.346], [8.446, 2.074, 7.678], [0.199, 4.698, 2.812], [6.352, 5.879, 10.567]]}}, "run_times": ["melt and quench on the learned potential PET-MAD-S 1.6 (with VASP's single points, to correct its pressure), 6 runs (97 to 102 atoms): 5,458 to 6,808 s each on 4 vCPUs (AMD EPYC).", "r²SCAN+rVV10 relaxation in VASP, 6 runs (97 to 102 atoms): 235 to 675 s each on 16 vCPUs (AMD EPYC, Intel Xeon).", "r²SCAN response to a field in VASP, 4 runs (97 to 102 atoms): 790 to 2,011 s each on 16 vCPUs (AMD EPYC, Intel Xeon).", "r²SCAN+rVV10 force constants in VASP, 4 runs (97 to 102 atoms): 442 to 740 s each on 16 vCPUs (AMD EPYC, Intel Xeon).", "r²SCAN+rVV10 elastic constants in VASP, 5 runs (97 to 102 atoms): 672 to 1,268 s each on 16 vCPUs (AMD EPYC, Intel Xeon).", "HSE06 levels in VASP, 4 runs (97 to 102 atoms): 125 to 214 s each on 16 vCPUs (AMD EPYC).", "r²SCAN optical spectrum in VASP, 4 runs (97 to 102 atoms): 410 to 648 s each on 16 vCPUs (AMD EPYC).", "r²SCAN+rVV10 elastic constants in VASP, with no result: 618 s on 16 vCPUs (AMD EPYC)."]}